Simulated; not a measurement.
{"formula": "BaRu2Ga2C", "space_group": "P4/mmm", "property": "electric field gradients and quadrupole couplings", "method": {"name": "r²SCAN", "program": "dft", "known_error": "In our tests on 74 crystals, 83 quadrupole couplings of various elements lay typically 10% from the measured ones, and within 25% four times in five, though small ones can be far off."}, "notes": ["The gradients are for atoms at rest. Vzz is the tensor's principal value of largest size. A coupling is the size of eQVzz/h, for the isotope's tabulated quadrupole moment Q (Stone, IAEA, INDC(NDS)-0833, 2021)."], "caution": "Some of these results are doubtful; see the notes after them.", "values": {"sites": {"Ba": {"Vzz_1e21_V_per_m2": -11.4, "asymmetry": 0.0, "isotope": "137Ba", "quadrupole_coupling_size_MHz": 64.9, "highest_NQR_line_MHz": 32.4}, "Ru": {"Vzz_1e21_V_per_m2": -3.51, "asymmetry": 0.71, "isotope": "101Ru", "quadrupole_coupling_size_MHz": 39.1, "highest_NQR_line_MHz": 10.9}, "Ga": {"Vzz_1e21_V_per_m2": -0.84, "asymmetry": 0.0, "Vzz_axis": "along c", "isotope": "69Ga", "quadrupole_coupling_size_MHz": 3.46, "highest_NQR_line_MHz": 1.73}, "C": {"Vzz_1e21_V_per_m2": 3.62, "asymmetry": 0.0}}}, "structure": {"cell": {"a": 4.121, "c": 6.136}, "sites": [["Ba", "1a", 0, 0, 0], ["Ru", "2e", 0, 0.5, 0.5], ["Ga", "2h", 0.5, 0.5, 0.2468], ["C", "1b", 0, 0, 0.5]], "relaxed_in": "r²SCAN", "starting_structure": "a calculated one from the Alexandria database"}, "ground_state": {"method": "r²SCAN", "program": "dft", "energy_above_hull_meV_per_atom": 29, "magnetic_order": "none"}, "notes_on_the_results": {"notes": ["By Löwdin's projections, Ga's p orbital along the axis of Vzz holds 0.69 electrons, and the two across it 0.66 each on average. These counts move charge from anions to cations, so they compare only between sites with like neighbours, and to about 0.03 electron. In our tests an imbalance of under 0.2 electron followed the gradient poorly.", "At Ba, Ru and C, a coarser mesh of k-points may change the gradient by up to a quarter, or by 0.04 × 10²¹ V/m² where it is small."]}, "run_times": {"this_property": ["r²SCAN single point with electric field gradients (6 atoms, 3,600 k-points): 11 s on 16 vCPUs (AMD EPYC).", "r²SCAN single point with electric field gradients (6 atoms, 1,694 k-points): 10 s on 4 vCPUs (AMD EPYC).", "r²SCAN single point (6 atoms, 810 k-points): 8 s on 4 vCPUs (AMD EPYC).", "Together these used 4.1 vCPU-minutes."]}}